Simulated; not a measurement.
{"formula": "BaV3O8", "space_group": "P-1", "property": "band gap", "method": {"name": "HSE06, without phonons or spin–orbit coupling", "program": "dft", "known_error": "In our tests on seven magnetic oxides of Ti or V, HSE06's gap was 0.9 to 2.2 eV wider than the measured one."}, "notes": ["The least direct gap is taken within one spin.", "HSE06's band edges were sought on its k-mesh, at points where the ground state's bands lie at or near their edges, and where its own levels pointed to a narrower gap. So a place that symmetry doesn't fix is usually taken from those bands, and is only rough.", "Excitations within a partly filled d shell can absorb light far below this gap.", "Coordinates of k are in the reciprocal axes of the conventional cell.", "The remaining notes are on the crystal's structure and ground state.", "r²SCAN+U can choose the wrong magnetic order, or give one to a crystal that really has none.", "A U can give moments to a compound with one d electron that really has none, as it does the metal SrVO₃, and VO₂, whose ions really pair.", "With a U, an order of the d orbitals can distort a crystal far more than it really does."], "caution": "The crystal's structure or ground state is in some doubt; see the notes after the results.", "structure": {"cell": {"a": 5.028, "b": 5.046, "c": 7.808, "alpha": 89.72, "beta": 71.23, "gamma": 60.32}, "sites": [["Ba", "1a", 0, 0, 0], ["V", "1g", 0, 0.5, 0.5], ["V", "2i", 0.4769, 0.7651, 0.2842], ["O", "2i", 0.1216, 0.758, 0.3437], ["O", "2i", 0.2156, 0.5245, 0.6477], ["O", "2i", 0.3642, 0.3169, 0.9441], ["O", "2i", 0.4076, 0.1292, 0.3394]], "relaxed_in": "r²SCAN+U (U = 1 eV on V)", "starting_structure": "a calculated one from the Alexandria database"}, "values": {"band_gap_eV": 2.66, "gap_type": "indirect", "valence_top_at": "near k = (0.5, 0.35, 0.43)", "conduction_bottom_at": "zone-boundary point k = (0.5, 0, 0)", "least_direct_gap_eV": 2.77, "least_direct_gap_at": "zone-boundary point k = (0.5, 0.5, 0.5)", "sizes_of_the_largest_moments_within_atomic_spheres_μB": {"V": 0.78}}, "ground_state": {"method": "r²SCAN+U", "program": "dft", "energy_above_hull_meV_per_atom": 54, "band_gap_eV": 1.2, "magnetic_order": "ferromagnetic", "kind_of_order_is_decided_in_this_method": false}, "notes_on_the_results": {"notes": ["Both edges belong to the majority spin.", "The remaining notes are on the crystal's structure and ground state.", "The crystal's relaxation began in space group R-3 with 12 atoms in the primitive cell, and didn't keep that symmetry.", "The crystal lies 54 meV per atom above another structure of this formula, one from the Materials Project in space group P2_1/m.", "The magnetic order is undecided, since the lowest states are too close to rank with confidence."]}, "run_times": {"this_property": ["HSE06 single point with band energies (12 atoms, 48 k-points, bands at 6 k-points, spin-polarised): 41 s on 16 vCPUs (AMD EPYC)."]}}